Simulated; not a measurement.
{"formula": "Ca3Al2Ge3O12", "space_group": "Ia-3d", "property": "band gap under pressure", "method": {"name": "r²SCAN, from cells of slightly less and more volume with the shape and atoms relaxed, at 0 K", "program": "dft", "known_error": "In our tests of r²SCAN on nine mostly stiff crystals without moments, the gap's dE/d ln V was on average 1.0 eV from the measured one and its dE/dP 7 meV per GPa, though a soft crystal's error per GPa can be many times that."}, "notes": ["The remaining notes are on the crystal's structure and ground state.", "The gap in r²SCAN is typically 20 to 30% too narrow, by our tests."], "structure": {"cell": {"a": 12.116}, "sites": [["Ca", "24c", 0.125, 0, 0.25], ["Al", "16a", 0, 0, 0], ["Ge", "24d", 0.375, 0, 0.25], ["O", "96h", 0.0331, 0.0477, 0.6476]], "relaxed_in": "r²SCAN", "starting_structure": "a calculated one from the Materials Project"}, "values": {"gap_slope_with_pressure_meV_per_GPa": 46.7, "gap_slope_with_log_volume_eV": -7.23, "least_direct_gap_slope_with_log_volume_eV": -7.23, "hydrostatic_bulk_modulus_GPa": 155}, "ground_state": {"method": "r²SCAN", "program": "dft", "energy_above_hull_meV_per_atom": 0, "band_gap_eV": 4.51, "magnetic_order": "none"}, "notes_on_the_results": {"notes": ["With 2% less and more volume (steps of 0.02 in ln V), and the shape and atoms relaxed, the pressure changes by +3.23 and −2.96 GPa, which is a bulk modulus of 155 GPa.", "The r²SCAN gap changes by +145 meV when squeezed and by −144 meV when stretched, so dE/d ln V is −7.23 eV and dE/dP is 46.7 meV per GPa.", "The gap stays direct, so the least direct gap has nearly the same slope."]}, "run_times": {"this_property": ["r²SCAN relaxation in a fixed cell, 3 runs (80 atoms, 4×4×4 k-mesh): from 26 s to 41 s (both of those: 4 steps) on 16 vCPUs, summing to 1.8 min.", "r²SCAN single point with band energies, 3 runs (80 atoms, 3×3×3 k-mesh, bands at 16 k-points): 21 to 55 s each on 16 vCPUs (Intel Xeon), summing to 1.8 min.", "Together these used 57 vCPU-minutes."]}}